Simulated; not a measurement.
{"formula": "HfZrTiPd4As4", "space_group": "Pm", "property": "Seebeck coefficient against doping and temperature", "of": {"carriers": "holes"}, "method": {"name": "Boltzmann equation at a constant relaxation time, on HSE06's bands with spin–orbit coupling, as our own script fitted them to its levels and r²SCAN's", "program": "The DFT code and BoltzTraP2 26.3.1", "known_error": "In our tests on five undoped semimetals at 300 K, it had the wrong sign in two, and missed the measured coefficients by 8 to 79 μV/K, while it gave another, Fe₂VAl, a false gap of about 1 eV. In later tests with the DFT code on ScAs and WSi₂, whose bands overlap by over 1 eV, it had the right signs, and missed their small coefficients by up to 7 μV/K. Our only test on a doped crystal whose bands overlap by over 0.1 eV in r²SCAN was Cu₃SbSe₄, which is really a semiconductor, and there it missed measured coefficients by up to 370 μV/K."}, "notes": ["BoltzTraP2 interpolated the bands from 729 k-points that symmetry leaves distinct, and misses further points near the edges by about 2 meV.", "Each mass is that of one parabolic band with as many holes and the same conductivity or Seebeck coefficient. Those are of the holes alone, and count the undoped crystal's own among them.", "The values without an axis are for grains of all orientations side by side. In so low a symmetry the axes are the conductivity's principal ones, which are found anew at each doping and temperature.", "While one sign of carrier conducts, the coefficient depends on how the relaxation time changes with energy, and not on its length. The second set of values has scattering in proportion to the density of states, which in doped crystals missed measurements by more, nearly always falling short, and sometimes had the wrong sign. Among undoped semimetals it had the measured sign in CoSi, NbP, NbAs, TaAs and ScAs, but on r²SCAN's bands not in Fe₂VAl.", "Doping only moves the Fermi level in the static crystal's bands, which is crude at 10²¹ per cm³. Phonon drag and polarons are left out, and whether the crystal can be so doped or so heated isn't calculated."], "caution": "Some of these results are doubtful; see the notes after them.", "values": {"net_doping_per_cm3": [1e+18, 1e+19, 1e+20, 1e+21], "seebeck_coefficient_microvolt_per_K": {"300 K": [3, 3, 8, 29], "600 K": [6, 7, 14, 43], "900 K": [11, 12, 19, 53]}, "seebeck_coefficient_with_scattering_by_density_of_states_microvolt_per_K": {"300 K": [7, 7, 1, 5], "600 K": [9, 8, 5, 4], "900 K": [12, 12, 10, 4]}, "seebeck_coefficient_by_axis_microvolt_per_K": {"best conducting": {"300 K": [8, 8, 10, 36], "600 K": [16, 17, 23, 52], "900 K": [26, 26, 33, 61]}, "second": {"300 K": [4, 5, 13, 20], "600 K": [0, 2, 14, 35], "900 K": [2, 3, 12, 51]}, "third": {"300 K": [-14, -14, -14, 21], "600 K": [-15, -15, -12, 24], "900 K": [-17, -16, -13, 24]}}, "conductivity_over_relaxation_time_1e18_per_ohm_m_s": {"300 K": [18, 18, 18, 33], "600 K": [19, 19, 20, 31], "900 K": [22, 22, 22, 31]}, "conductivity_over_relaxation_time_by_axis_1e18_per_ohm_m_s": {"best conducting": {"300 K": [28, 28, 29, 53], "600 K": [30, 30, 30, 52], "900 K": [33, 33, 34, 52]}, "second": {"300 K": [17, 17, 18, 32], "600 K": [19, 19, 19, 30], "900 K": [21, 21, 21, 30]}, "third": {"300 K": [8.2, 8.2, 7.7, 12], "600 K": [9.2, 9.2, 9.0, 11], "900 K": [11, 11, 11, 11]}}, "undoped_seebeck_coefficient_microvolt_per_K": {"300 K": 3, "600 K": 6, "900 K": 11}, "undoped_seebeck_coefficient_with_scattering_by_density_of_states_microvolt_per_K": {"300 K": 7, "600 K": 9, "900 K": 12}, "undoped_seebeck_coefficient_by_axis_microvolt_per_K": {"best conducting": {"300 K": 8, "600 K": 16, "900 K": 25}, "second": {"300 K": 3, "600 K": 0, "900 K": 1}, "third": {"300 K": -14, "600 K": -15, "900 K": -17}}, "undoped_conductivity_over_relaxation_time_1e18_per_ohm_m_s": {"300 K": 18, "600 K": 19, "900 K": 22}, "undoped_conductivity_over_relaxation_time_by_axis_1e18_per_ohm_m_s": {"best conducting": {"300 K": 28, "600 K": 30, "900 K": 33}, "second": {"300 K": 17, "600 K": 19, "900 K": 21}, "third": {"300 K": 8.2, "600 K": 9.2, "900 K": 11}}, "undoped_carriers_of_each_sign_per_cm3": {"300 K": 1.5e+20, "600 K": 2e+20, "900 K": 2.9e+20}, "fermi_level_below_the_valence_band_top_eV": {"300 K": [0.17, 0.17, 0.2, 0.38], "600 K": [0.17, 0.17, 0.2, 0.37], "900 K": [0.18, 0.18, 0.2, 0.36]}, "conductivity_mass_in_electron_masses": {"300 K": [0.47, 0.48, 0.51, 0.87], "600 K": [0.57, 0.57, 0.6, 0.94], "900 K": [0.7, 0.71, 0.73, 1.0]}, "seebeck_mass_in_electron_masses": {"300 K": [0.59, 0.59, 0.61, 1.0], "600 K": [0.68, 0.69, 0.71, 0.88], "900 K": [0.77, 0.78, 0.79, 0.89]}, "highest_power_factor_over_relaxation_time_1e10_W_per_m_K2_s": {"300 K": 3.1, "600 K": 5.9, "900 K": 8.7}, "doping_at_that_power_factor_per_cm3": {"300 K": 8e+20, "600 K": 9e+20, "900 K": 1e+21}, "seebeck_coefficient_at_that_power_factor_microvolt_per_K": {"300 K": 33, "600 K": 45, "900 K": 53}, "overlap_of_these_bands_eV": 0.31}, "structure": {"cell": {"a": 6.504, "b": 3.872, "c": 7.668, "beta": 90.74}, "sites": [["Hf", "1a", 0, 0, 0], ["Zr", "1b", 0.0848, 0.5, 0.3807], ["Ti", "1b", 0.5811, 0.5, 0.5091], ["Pd", "1a", 0.3968, 0, 0.253], ["Pd", "1a", 0.9048, 0, 0.6326], ["Pd", "1b", 0.1773, 0.5, 0.7536], ["Pd", "1b", 0.6891, 0.5, 0.1215], ["As", "1a", 0.3235, 0, 0.5755], ["As", "1a", 0.7895, 0, 0.3206], ["As", "1b", 0.2882, 0.5, 0.0647], ["As", "1b", 0.7578, 0.5, 0.8056]], "relaxed_in": "r²SCAN", "starting_structure": "a calculated one from the Open Quantum Materials Database"}, "ground_state": {"method": "r²SCAN", "program": "dft", "energy_above_hull_meV_per_atom": 6, "magnetic_order": "none"}, "notes_on_the_results": {"notes": ["The bands are r²SCAN's, corrected by a fit to HSE06's own levels at 54 k-points. Near the edges the fit misses a point that is left out of it by about 13 meV, on average.", "The bands have an overlap of 0.31 eV, against an overlap of 0.21 eV in r²SCAN with spin–orbit coupling. A narrow gap or an overlap can change much with the method, and these results with it. HSE06 was made self-consistent on a thin k-mesh, which can widen a narrow gap by about 0.05 eV.", "Within 0.3 eV of their top, the valence bands have maxima at a point near k = (0.45, 0, −0.13) (2 valleys, in one spin–orbit branch) and at a point near k = (0.42, 0, −0.04) (2 valleys, in one spin–orbit branch, 0.01 eV lower). Here k is in the reciprocal axes of the conventional cell. Valleys with a barrier of under 15 meV between them count as one. Where the coupling parts the spins, a valley that is named for a point may lie beside it.", "If the real crystal has a gap, even HSE06 may leave it too narrow or closed, since the structure was relaxed without one, which can move the bonds that set it.", "The undoped crystal's own electrons and holes change the coefficient by 10 μV/K or more up to 10²⁰ per cm³ at 300 K, up to 10²⁰ at 600 K and up to 10²¹ at 900 K, and the second set's often at heavier doping and lower temperature too. Those values hang on the overlap, and on giving electrons and holes the same relaxation time.", "The undoped values hang on the overlap, and the coefficient above all on the assumption that electrons and holes have the same relaxation time.", "The highest power factor is sought among the dopings of 10¹⁷ to 10²¹ per cm³ that give the coefficient the carriers' own sign, and leave the Fermi level within 0.5 eV of the overlap. At 900 K it is still rising at one of those limits. At 300, 600 and 900 K its coefficient is under 100 μV/K in size, so the carriers' own conduction of heat would leave a poor thermoelectric."]}, "run_times": {"this_property": ["r²SCAN+SOC single point with band energies, 15 runs (11 atoms, 280 k-points): from 56 s (bands at 62 k-points) to 3.7 min (bands at 65 k-points) on 16 vCPUs, summing to 33 min.", "Gaussian-process model of a hybrid's correction to the bands, 4 runs: 3 to 8 s each on 4 vCPUs, summing to 20 s.", "HSE06+SOC single point with band energies, 6 runs (11 atoms, 30 k-points, light settings): from 1.8 min to 4.0 min (both of those: bands at 6 k-points) on 32 vCPUs (Intel Xeon), summing to 18 min.", "BoltzTraP2, band interpolation and Boltzmann transport (11 atoms, 18 bands, 729 irreducible k-points): 35 s on 4 vCPUs (Intel Xeon).", "BoltzTraP2, band interpolation and search for valleys (11 atoms, 18 bands, 729 irreducible k-points): 27 s on 4 vCPUs (Intel Xeon).", "Together these used 19 vCPU-hours."]}}